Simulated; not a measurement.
{"formula": "CsSnCl3", "space_group": "Pm-3m", "property": "relaxed structure and ground state", "method": {"name": "PBE0", "program": "dft", "in_general": "The crystal is relaxed with density functional theory in a plane-wave PAW code, using PBE0, a hybrid functional with a quarter of exact exchange, with spin. DFT starts from a learned potential's guess (PET-MAD or PET-OMat) where that lies near the starting structure, and from the starting structure too where the guess goes far. A few collinear magnetic orders are tried wherever a moment survives, and the relaxation keeps the starting symmetry unless such an order lowers it. All this is at 0 K, for perfectly ordered crystals, without zero-point energy, spin–orbit coupling, a Hubbard U or long-range dispersion forces. Here r²SCAN relaxes each crystal first and searches its magnetic orders. PBE0 then relaxes it again on a coarser k-mesh, and its energy is corrected to the usual mesh by the change that r²SCAN shows between the two. In HSE06, where we tested it, that leaves an error of about 2 meV per atom in an insulator, and up to 20 in a metal. Where both functionals give a crystal no moments and a gap of over 0.15 eV, and r²SCAN shows that the coarser mesh displaces its structure, that is corrected in the same way.", "caveats": ["PBE0 is meant for wide gaps. In our tests, those that it put under 5 eV were 0.5 eV too wide on average, though ZnO's and AgCl's were a little too narrow."]}, "values": {"volume_Å3_per_atom": 35.18, "density_g_per_cm3": 3.38, "formation_energy_eV_per_atom": -1.515, "band_gap_eV": 1.95, "least_direct_gap_eV": 1.95, "magnetic_order": "none"}, "structure": {"cell": {"a": 5.603}, "sites": [["Cs", "1a", 0, 0, 0], ["Sn", "1b", 0.5, 0.5, 0.5], ["Cl", "3c", 0, 0.5, 0.5]], "relaxed_in": "PBE0", "starting_structure": "a calculated one from the Materials Project", "before_relaxation": {"space_group": "Pm-3m", "cell": {"a": 5.565}, "sites": [["Cs", "1a", 0, 0, 0], ["Sn", "1b", 0.5, 0.5, 0.5], ["Cl", "3c", 0, 0.5, 0.5]]}}, "notes_on_the_results": {"notes": ["Relaxed CsSnCl₃: space group Pm-3m, 5 atoms in the primitive cell, 35.18 Å³ per atom, 3.38 g/cm³", "Neighbours: Cs has 12 Cl at 3.96 Å [CsCl₁₂ cuboctahedron]. Sn has 6 Cl at 2.80 Å [SnCl₆ octahedron]. Cl has 2 Sn at 2.80 Å (180° apart) and 4 Cs at 3.96 Å.", "Formation energy: −1.515 eV per atom, from bcc Cs (space group Im-3m), grey Sn (space group Fd-3m) and Cl₂ molecules.", "Magnetism: no moments.", "r²SCAN had relaxed the crystal to 34.48 Å³ per atom.", "Band gap (PBE0): 1.95 eV, direct, at R. On this structure r²SCAN's gap is 1.11 eV, and direct. PBE0 is meant for wide gaps. In our tests, those that it put under 5 eV were 0.5 eV too wide on average, though ZnO's and AgCl's were a little too narrow."]}, "run_times": {"this_calculation": ["r²SCAN single point, 3 runs (5 atoms): from 4 s (54 k-points, spin-polarised) to 8 s (256 k-points) on 4 vCPUs (Intel Xeon), summing to 19 s.", "r²SCAN relaxation, 2 runs (5 atoms): 3 s (108 k-points, 2 steps) and 4 s (256 k-points, 4 steps) on 4 vCPUs (AMD EPYC 9R45).", "PBE0 relaxation (5 atoms, 54 k-points, 4 steps): 18 s on 16 vCPUs (Intel Xeon).", "r²SCAN single point with band energies, 2 runs (5 atoms, 54 k-points): 6 s (bands at 11 k-points) and 8 s (bands at 36 k-points) on 4 vCPUs (Intel Xeon).", "PBE0 single point with band energies (5 atoms, 5×5×5 k-mesh, bands at 1 k-point): 15 s on 16 vCPUs (AMD EPYC).", "Together these used 11 vCPU-minutes."]}}